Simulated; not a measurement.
{"formula": "Dy2S3", "space_group": "Pnma", "property": "relaxed structure and ground state", "method": {"name": "revPBE+D3", "program": "our DFT code", "in_general": "The crystal is relaxed with density functional theory in our DFT code, a plane-wave PAW code, using revPBE+D3, with spin. That is revPBE, a GGA functional, with the D3(BJ) correction for dispersion forces. DFT starts from a learned potential's guess (PET-MAD or PET-OMat) where that lies near the starting structure, and from the starting structure too where the guess goes far. A few collinear magnetic orders are tried wherever a moment survives, and the relaxation keeps the starting symmetry unless such an order lowers it. All this is at 0 K, for perfectly ordered crystals, without zero-point energy, spin–orbit coupling or a Hubbard U.", "caveats": ["Holding 4f in the core can leave false steps in formation energy against La and Lu, which keep it in the valence. We haven't measured them in revPBE+D3. A frozen 4f shell overstates the lanthanides' contraction. In our r²SCAN tests against measured cells, insulators' volumes were typically 2% too large with Pr or Nd and 1 to 2% too small with Dy to Tm, against 0.5% too large with Y, La or Lu.", "Our PAW files hold the 4f electrons of Dy in the core, as those of a trivalent ion, so its 4f moments and levels are left out unless a method treats that shell by name."]}, "notes": ["Dy is calculated as trivalent, with its 4f electrons held in the core, so their moment and levels are left out. Its PAW file is pslibrary's, regenerated by Quantum ESPRESSO 7.5's atomic code with an added f projector that was set by agreement with VASP.", "Holding 4f in the core can leave false steps in formation energy against La and Lu, which keep it in the valence. We haven't measured them in revPBE+D3. A frozen 4f shell overstates the lanthanides' contraction. In our r²SCAN tests against measured cells, insulators' volumes were typically 2% too large with Pr or Nd and 1 to 2% too small with Dy to Tm, against 0.5% too large with Y, La or Lu."], "structure": {"cell": {"a": 7.18, "b": 3.834, "c": 14.947}, "sites": [["Dy", "4c", 0.1387, 0.25, 0.204], ["Dy", "4c", 0.2675, 0.25, 0.9569], ["S", "4c", 0.006, 0.25, 0.3908], ["S", "4c", 0.1504, 0.25, 0.7813], ["S", "4c", 0.3766, 0.25, 0.5671]], "relaxed_in": "revPBE+D3", "starting_structure": "a measured one from the Crystallography Open Database", "before_relaxation": {"space_group": "Pnma", "cell": {"a": 7.284, "b": 3.881, "c": 15.143}, "sites": [["Dy", "4c", 0.1406, 0.25, 0.2043], ["Dy", "4c", 0.2669, 0.25, 0.9571], ["S", "4c", 0.0093, 0.25, 0.3921], ["S", "4c", 0.1499, 0.25, 0.7816], ["S", "4c", 0.3754, 0.25, 0.567]]}}, "values": {"volume_Å3_per_atom": 20.57, "density_g_per_cm3": 6.8, "formation_energy_eV_per_atom": -2.259, "band_gap_eV": 0.67, "least_direct_gap_eV": 0.69, "magnetic_order_without_4f_moments": "none"}, "measured": ["Measured at an unlisted temperature: a = 7.284 Å, b = 3.881 Å and c = 15.143 Å (Meetsma et al., Acta Crystallographica C, 1991; COD 2000171). The relaxed volume is 3.9% smaller. In the measured cell, the relaxed fractional coordinates put every atom within 0.04 Å of its measured place."], "notes_on_the_results": {"notes": ["Relaxed Dy₂S₃: space group Pnma, 20 atoms in the primitive cell, 20.57 Å³ per atom, 6.80 g/cm³", "Neighbours: Dy1 has 8 S at 2.70 to 2.99 Å. Dy2 has 7 S at 2.70 to 2.85 Å. S1 has 5 Dy at 2.70 to 2.99 Å. S2 has 5 Dy (2 at 2.70, 1 at 2.76 and 2 at 2.83 Å). S3 has 5 Dy (2 at 2.73, 2 at 2.81 and 1 at 2.83 Å). The shortest Dy–Dy distance is 3.81 Å.", "Formation energy: −2.259 eV per atom, from hcp Dy (space group P6_3/mmc) and orthorhombic S₈ (space group Fddd).", "Magnetism: no moments survive from a start with parallel spins. Dy's 4f moment is left out, since its 4f electrons are held in the core.", "Band gap (revPBE+D3): 0.67 eV, indirect, from a point near k = (0.42, 0, 0) to Γ. The least direct gap is 0.69 eV, at Γ. Here k is in the reciprocal axes of the conventional cell."]}, "run_times": {"this_calculation": ["The learned potential PET-OMat, first guess at the structure, which DFT may not use (20 atoms): 9 s on 4 vCPUs (Intel Xeon).", "Our DFT code, revPBE+D3 single point, 3 runs (20 atoms): from 22 s (96 k-points) to 43 s (24 k-points, spin-polarised) on 4 vCPUs (Intel Xeon), summing to 89 s.", "Our DFT code, revPBE+D3 relaxation (20 atoms, 40 k-points, 6 steps): 1.8 min on 4 vCPUs (Intel Xeon).", "Our DFT code, revPBE+D3 single point with band energies (20 atoms, 64 k-points, bands at 84 k-points): 8 s on 16 vCPUs (AMD EPYC).", "Our DFT code, revPBE+D3 single point with band energies, 2 runs (20 atoms, 64 k-points): 25 s (bands at 9 k-points) and 37 s (bands at 8 k-points) on 4 vCPUs (Intel Xeon).", "s-dftd3, D3 dispersion energies at several volumes (20 atoms): 1 s on 4 vCPUs (AMD EPYC).", "Together these used 20 vCPU-minutes."]}}